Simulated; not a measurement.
{"material": "Im-3m Ta(100) on Cmcm ScGe(111)", "family": "joints between two conductors", "design": {"substrate": "ScGe", "film": "Ta", "fit": 1}, "method": "One abrupt interface between two stoichiometric slabs in vacuum, at 0 K, with the film strained to the substrate. Indices are on the axes of each space group's standard setting. Each crystal was relaxed beforehand in r²SCAN+rVV10 in VASP. The learned potential PET-MAD ranked its faces and endings, and with D3 chose the arrangement, and but for magnetic metals and some other magnets set the film's thinning and inner displacements and each slab's far face, which DFT holds as they are. r²SCAN+rVV10 in our DFT code (PAW, 480 eV, dipole correction) relaxed up to 6 Å on each side of the interface, and the same atoms of each slab alone, for up to three pairs of endings. The values are those of the pair with the highest work of separation less the cost of its two cuts, which is the potential's less what the bare slabs gain in DFT.", "check_against_measurements": {"summary": "The works were compared with published values for 30 pairs. The 6 pairs of solid elements, whose values rest on estimated surface energies, were 0.27 J/m² off (root mean square), but the 24 of a metal on a carbide, nitride or boride, mostly measured as liquid drops and then raised by 28% (the median by which the solid metals' calculated surface energies exceed their liquids' measured surface tensions), were 1.3 J/m² too high on average, and their differences hardly beat predicting none (1.15 against 1.26 J/m²). The work functions of 41 faces, nearly all of elements, were 0.31 eV off, and 0.11 eV too low on average. Works between other compounds, and the distance, are unchecked. About a fifth of the library was added after this comparison: most of its magnets, ordered alloys and semimetals, every crystal of over 24 atoms, and those with Pr, Nd or a noble gas.", "properties": {"work of separation": {"bar": "missed, with an error in a change of 1.18 J/m², against a bar of 0.45 and 1.44 for predicting no change", "least_change_taken_as_resolved": "1.45 J/m²"}, "contact potential": {"bar": "missed, with an error in a change of 0.41 eV, against a bar of 0.30 and 0.82 for predicting no change", "least_change_taken_as_resolved": "0.45 eV"}}}, "warnings": ["Nothing tests how far the two crystals would react in time, or whether this interface could be grown. Other faces, endings or oxygen contents can give very different values."], "caution": "Some of these results are doubtful; see the notes after them.", "substrate": {"formula": "ScGe", "space_group": "Cmcm", "lattice_lengths_A": [4.009, 10.064, 3.758], "face": "(111)", "cells_in_the_ending": 1, "outer_planes_before_relaxing": "ScGe, ScGe at 0.8 Å, ScGe at 2.7 Å", "on_the_relaxed_bare_face": "each element's outermost atom lies at a depth of 0.0 Å for Ge and 0.3 Å for Sc", "bare_work_function_eV": 4.18}, "film": {"formula": "Ta", "space_group": "Im-3m", "lattice_lengths_A": [3.294, 3.294, 3.294], "face": "(100)", "cells_in_the_ending": 1, "outer_planes_before_relaxing": "Ta, Ta at 1.6 Å", "note": "The lattice lengths are the unstrained crystal's, and the bare levels the strained film's.", "bare_work_function_eV": 3.97}, "fit": "8 cells of Ta(100) on 3 of ScGe(111), with [010] along [11-2], in 86.0 Å² and 116 atoms; the film is strained by +0.4% and −1.4% in the plane and +0.8% along its normal", "values": {"work_of_separation_J_per_m2": 2.89, "shortest_distance_across_A": 2.5, "contact_potential_eV": -0.21}, "standard_errors": {}, "definitions": {"work_of_separation_J_per_m2": "The energy to part the interface into two relaxed slabs, with the film still strained.", "shortest_distance_across_A": "The shortest distance between an atom of the substrate and one of the film.", "contact_potential_eV": "The film's work function less the substrate's, on the bare faces that join."}, "search": ["the learned potential PET-MAD, with D3's dispersion, relaxed 32 placings, and has a work of separation of 3.09 J/m² for this one", "ScGe ends, before relaxing and in one cell of its face, in ScGe, ScGe at 0.8 Å, ScGe at 2.7 Å"], "other_endings": [], "bonding": "shortest distance across 2.50 Å (Ta–Ge, the film's atom first); contacts within 1.17 times their covalent radii and 0.7 Å of both atoms' shortest: Ta–Ge 18.6 per nm² at 2.50–3.28 Å, Ta–Sc 14.0 per nm² at 2.80–3.39 Å", "structure": {"cell_A": [[-3.933, 5.291, 0.0], [-12.317, -5.291, 0.0], [0.0, 0.0, 38.4]], "symbols": "Ge Sc Sc Ge Ge Sc Sc Ge Ge Sc Sc Ge Ge Sc Sc Ge Ge Sc Sc Ge Ge Sc Sc Ge Ge Sc Sc Ge Ge Sc Sc Ge Ge Sc Sc Ge Ge Sc Sc Ge Ge Sc Sc Ge Ge Sc Sc Ge Ge Sc Sc Ge Ge Sc Sc Ge Ge Sc Sc Ge Ta Ta Ta Ta Ta Ta Ta Ta Ta Ta Ta Ta Ta Ta Ta Ta Ta Ta Ta Ta Ta Ta Ta Ta Ta Ta Ta Ta Ta Ta Ta Ta Ta Ta Ta Ta Ta Ta Ta Ta Ta Ta Ta Ta Ta Ta Ta Ta Ta Ta Ta Ta Ta Ta Ta Ta", "substrate_atoms": 60, "positions_from_the_learned_potential_A": [[-6.38, 1.57, 7.63], [-5.14, 4.14, 7.94], [-9.17, 1.01, 8.45], [-7.87, 3.48, 8.4], [-2.37, -0.97, 10.39], [-6.58, 1.56, 10.47], [-5.2, -1.68, 11.06], [-9.45, 0.86, 11.19], [-7.77, 1.69, 12.99], [-2.66, -1.07, 13.11], [-5.21, 0.98, 13.71], [-5.51, -1.79, 13.84], [-3.8, -0.95, 15.59], [-8.09, 1.58, 15.78], [-5.19, 3.59, 16.4], [-5.53, 0.85, 16.44], [-9.28, 1.83, 18.31], [-3.88, -0.99, 18.27], [-6.86, 0.94, 18.84], [-5.38, 3.38, 19.48], [-13.28, -3.72, 7.63], [-12.04, -1.15, 7.94], [-3.75, 1.01, 8.45], [-14.77, -1.81, 8.4], [-13.21, -0.97, 10.39], [-1.17, 1.56, 10.47], [-3.72, 3.62, 11.06], [-4.03, 0.86, 11.19], [-2.35, 1.69, 12.99], [-13.49, -1.07, 13.11], [-12.11, -4.31, 13.71], [-4.03, 3.5, 13.84], [-14.72, -0.95, 15.69], [-2.69, 1.56, 15.8], [-12.14, -1.66, 16.2], [-12.42, -4.44, 16.44], [-3.82, 1.73, 18.5], [-15.02, -0.84, 18.66], [-1.18, 1.4, 18.86], [-12.29, -1.48, 18.78], [-11.8, 1.57, 7.63], [-6.62, -1.15, 7.94], [-10.65, -4.28, 8.45], [-9.35, -1.81, 8.4], [-7.79, -0.97, 10.39], [-12.0, 1.56, 10.47], [-10.62, -1.68, 11.06], [-10.93, -4.44, 11.19], [-9.25, -3.6, 12.99], [-8.07, -1.07, 13.11], [-10.63, 0.98, 13.71], [-10.93, -1.79, 13.84], [-9.25, -0.92, 15.66], [-9.56, -3.7, 15.73], [-6.69, -1.65, 16.4], [-10.97, 0.91, 16.43], [-10.72, -3.45, 18.17], [-9.66, -0.89, 18.45], [-12.11, 1.41, 18.98], [-6.12, -1.61, 19.75], [-5.51, 0.57, 30.77], [-7.78, 0.9, 29.31], [-5.5, 0.57, 27.64], [-7.78, 0.9, 25.95], [-5.51, 0.57, 24.31], [-7.69, 0.88, 22.57], [-5.1, 0.59, 20.95], [-7.48, 3.22, 30.77], [-5.82, -1.74, 29.31], [-7.47, 3.22, 27.64], [-5.81, -1.74, 25.95], [-7.49, 3.18, 24.3], [-5.85, -1.76, 22.62], [-7.55, 3.17, 21.04], [-10.06, 1.23, 30.77], [-12.34, 1.56, 29.31], [-10.06, 1.23, 27.64], [-12.33, 1.57, 25.95], [-10.05, 1.24, 24.29], [-12.34, 1.56, 22.54], [-9.86, 1.14, 20.95], [-8.1, -1.41, 30.77], [-10.37, -1.08, 29.31], [-8.09, -1.41, 27.64], [-10.37, -1.08, 25.95], [-8.09, -1.42, 24.26], [-10.42, -1.09, 22.67], [-8.3, -1.44, 21.05], [-12.65, -0.75, 30.77], [-14.93, -0.42, 29.31], [-12.65, -0.75, 27.64], [-14.92, -0.42, 25.95], [-12.65, -0.73, 24.29], [-14.93, -0.39, 22.65], [-12.69, -0.8, 21.12], [-10.68, -3.4, 30.77], [-12.96, -3.07, 29.31], [-10.68, -3.4, 27.64], [-12.95, -3.06, 25.95], [-10.67, -3.39, 24.32], [-12.95, -3.05, 22.7], [-10.79, -3.38, 20.84], [-2.92, 2.56, 30.77], [-5.2, 2.89, 29.31], [-2.92, 2.56, 27.64], [-5.19, 2.89, 25.95], [-2.92, 2.58, 24.35], [-5.19, 2.89, 22.66], [-2.94, 2.52, 21.08], [-0.95, -0.09, 30.77], [-3.23, 0.24, 29.31], [-0.95, -0.09, 27.64], [-3.22, 0.24, 25.95], [-0.93, -0.09, 24.33], [-3.22, 0.22, 22.74], [-0.94, -0.04, 21.21]], "relaxed_positions_A": [[-6.38, 1.57, 7.63], [-5.14, 4.14, 7.94], [-9.17, 1.01, 8.45], [-7.87, 3.48, 8.4], [-2.37, -0.97, 10.39], [-6.58, 1.56, 10.47], [-5.2, -1.68, 11.06], [-9.45, 0.86, 11.19], [-7.77, 1.69, 12.99], [-2.66, -1.07, 13.11], [-5.21, 0.98, 13.71], [-5.51, -1.79, 13.84], [-3.81, -0.93, 15.57], [-8.08, 1.61, 15.76], [-5.19, 3.6, 16.39], [-5.55, 0.87, 16.48], [-9.28, 1.85, 18.28], [-3.88, -1.05, 18.22], [-6.85, 0.95, 18.94], [-5.28, 3.47, 19.47], [-13.28, -3.72, 7.63], [-12.04, -1.15, 7.94], [-3.75, 1.01, 8.45], [-14.77, -1.81, 8.4], [-13.21, -0.97, 10.39], [-1.17, 1.56, 10.47], [-3.72, 3.62, 11.06], [-4.03, 0.86, 11.19], [-2.35, 1.69, 12.99], [-13.49, -1.07, 13.11], [-12.11, -4.31, 13.71], [-4.03, 3.5, 13.84], [-14.68, -0.94, 15.65], [-2.7, 1.58, 15.8], [-12.14, -1.64, 16.31], [-12.45, -4.44, 16.43], [-3.83, 1.71, 18.48], [-14.98, -0.93, 18.44], [-1.3, 1.01, 18.89], [-12.5, -1.75, 19.06], [-11.8, 1.57, 7.63], [-6.62, -1.15, 7.94], [-10.65, -4.28, 8.45], [-9.35, -1.81, 8.4], [-7.79, -0.97, 10.39], [-12.0, 1.56, 10.47], [-10.62, -1.68, 11.06], [-10.93, -4.44, 11.19], [-9.25, -3.6, 12.99], [-8.07, -1.07, 13.11], [-10.63, 0.98, 13.71], [-10.93, -1.79, 13.84], [-9.25, -0.92, 15.72], [-9.58, -3.67, 15.75], [-6.69, -1.63, 16.41], [-10.99, 0.92, 16.46], [-10.8, -3.49, 18.24], [-9.83, -0.88, 18.61], [-12.09, 1.47, 18.95], [-5.97, -1.55, 19.82], [-5.24, 0.67, 30.83], [-7.52, 1.0, 29.38], [-5.24, 0.67, 27.71], [-7.51, 1.01, 26.02], [-5.23, 0.67, 24.32], [-7.48, 0.99, 22.62], [-4.85, 0.68, 20.96], [-7.21, 3.32, 30.83], [-5.55, -1.64, 29.38], [-7.2, 3.32, 27.71], [-5.55, -1.64, 26.02], [-7.23, 3.3, 24.31], [-5.61, -1.65, 22.67], [-7.34, 3.34, 21.12], [-9.8, 1.33, 30.83], [-12.07, 1.66, 29.38], [-9.79, 1.33, 27.71], [-12.07, 1.67, 26.02], [-9.77, 1.36, 24.37], [-12.1, 1.72, 22.71], [-9.73, 1.21, 20.96], [-7.83, -1.31, 30.83], [-10.11, -0.98, 29.38], [-7.82, -1.31, 27.71], [-10.1, -0.98, 26.02], [-7.82, -1.29, 24.33], [-10.15, -1.0, 22.78], [-8.18, -1.33, 21.08], [-12.38, -0.65, 30.83], [-14.66, -0.32, 29.38], [-12.38, -0.65, 27.71], [-14.65, -0.32, 26.02], [-12.37, -0.64, 24.38], [-14.57, -0.3, 22.77], [-12.2, -0.42, 21.15], [-10.42, -3.3, 30.83], [-12.69, -2.96, 29.38], [-10.41, -3.29, 27.71], [-12.69, -2.96, 26.02], [-10.44, -3.3, 24.4], [-12.68, -2.95, 22.7], [-10.52, -3.38, 20.93], [-2.65, 2.66, 30.83], [-4.93, 2.99, 29.38], [-2.65, 2.66, 27.71], [-4.92, 2.99, 26.02], [-2.64, 2.66, 24.35], [-4.93, 2.96, 22.69], [-2.63, 2.76, 21.04], [-0.69, 0.01, 30.83], [-2.96, 0.34, 29.38], [-0.68, 0.01, 27.71], [-2.96, 0.34, 26.02], [-0.67, -0.01, 24.35], [-2.91, 0.36, 22.71], [-0.49, -0.07, 21.34]], "largest_force_eV_per_A": 0.042}, "notes_on_the_results": {"warnings": ["The joined cell has rearranged, moving an atom of Ge in ScGe by 1.3 Å, and another search could end elsewhere."]}, "run_times": ["structure search with the learned potential PET-MAD and D3 (116 atoms): 113 s on 16 vCPUs (AMD EPYC).", "r²SCAN+rVV10 relaxation of a slab in our DFT code, 3 runs (56 to 116 atoms): 49 to 1,046 s each on 16 vCPUs (AMD EPYC).", "r²SCAN+rVV10 single point of a slab in our DFT code (116 atoms): 279 s on 60 vCPUs (Intel Xeon).", "r²SCAN+rVV10 single point of a slab in our DFT code, 2 runs (56 to 60 atoms): 32 to 81 s each on 16 vCPUs (AMD EPYC)."]}